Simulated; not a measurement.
{"formula": "Sc6RuZn5", "space_group": "Cmmm", "property": "surface energy and work function", "of": {"face": "(0 0 1)", "terminations": ["3 Sc, with RuZn2 at 1.62 Å beneath it as cut", "3 Zn, with 3 Sc at 1.72 Å beneath it as cut"]}, "method": {"name": "r²SCAN on a slab", "program": "dft", "known_error": "In our r²SCAN tests, work functions were 0.2 eV too low on average and up to 0.7 (37 faces of 16 crystals), and five elements' mean surface energies within 21% of measurement; compounds' are untested."}, "notes": ["The surface stress is rough: in our test on one face of a metal, it went from 0.8 to 1.9 N/m with the mesh and the thickness.", "The cut breaks 36.9 Sc–Zn (2.84 to 2.92 Å), 9.2 Sc–Sc (3.42 to 3.46 Å), 6.1 Zn–Zn (3.33 Å) and 3.1 Ru–Zn (3.33 Å) bonds per nm², for the two new faces together.", "The slab's two sides differ, so its energy and stress are their means, and any pair of numbers is in the order of the terminations.", "The slab is bare and stoichiometric. A learned potential (PET-OMat) chose its cut and starting positions, from which r²SCAN relaxed it, with its middle held. A reconstruction may have been missed, and no other thickness was tried."], "structure": {"cell": {"a": 4.659, "b": 13.97, "c": 6.663}, "sites": [["Sc", "4k", 0, 0, 0.2404], ["Sc", "8n", 0, 0.3375, 0.2435], ["Ru", "2b", 0.5, 0, 0], ["Zn", "2c", 0.5, 0, 0.5], ["Zn", "4i", 0, 0.167, 0], ["Zn", "4j", 0, 0.1677, 0.5]], "relaxed_in": "r²SCAN", "starting_structure": "a calculated one from the Alexandria database", "slab": {"atoms": 24, "thickness_A": 13.3, "surface_cell": {"a": 4.66, "b": 7.36, "gamma": 108.4}}}, "values": {"mean_surface_energy_J_per_m2": 1.55, "work_function_eV": [3.24, 4.18], "mean_tensile_surface_stress_averaged_over_directions_N_per_m": 1.6, "outer_atoms_move_out_from_slab_middle_A": [{"Sc": -0.05}, {"Zn": 0.01}]}, "ground_state": {"method": "r²SCAN", "program": "dft", "energy_above_hull_meV_per_atom": 0, "magnetic_order": "none"}, "run_times": {"this_property": ["The learned potential PET-OMat, first guess at the structure, which DFT may not use (12 atoms): 8 s on 4 vCPUs (AMD EPYC).", "The learned potential PET-OMat, screening and relaxations of candidate slabs, 3 runs (at most 112 atoms): from 43 s (1 face) to 3.9 min (14 faces) on 16 vCPUs (AMD EPYC), summing to 6.4 min.", "r²SCAN relaxation in a fixed cell, 3 runs (cell with vacuum): from 52 s (24 atoms, 64 k-points, 4 steps) to 96 s (60 atoms, 18 k-points, 5 steps) on 16 vCPUs (Intel Xeon), summing to 3.5 min.", "r²SCAN single point, 6 runs: from 38 s (12 atoms, 1,440 k-points) to 80 s (12 atoms, 1,008 k-points) on 16 vCPUs (Intel Xeon), summing to 5.2 min.", "Together these used 4.0 vCPU-hours.", "These runs were for 3 cuts of its faces together."]}}